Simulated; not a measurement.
{"formula": "Mg2Pb", "space_group": "Fm-3m", "property": "relaxed structure and ground state", "method": {"name": "PBE+D3", "program": "dft", "in_general": "The crystal is relaxed with density functional theory in a plane-wave PAW code, using PBE+D3, with spin. That is PBE, a GGA functional, with the D3(BJ) correction for dispersion forces. DFT starts from a learned potential's guess (PET-MAD or PET-OMat) where that lies near the starting structure, and from the starting structure too where the guess goes far. A few collinear magnetic orders are tried wherever a moment survives, and the relaxation keeps the starting symmetry unless such an order lowers it. All this is at 0 K, for perfectly ordered crystals, without zero-point energy, spin–orbit coupling or a Hubbard U."}, "structure": {"cell": {"a": 6.802}, "sites": [["Mg", "8c", 0.25, 0.25, 0.25], ["Pb", "4a", 0, 0, 0]], "relaxed_in": "PBE+D3", "starting_structure": "a measured one from the Crystallography Open Database", "before_relaxation": {"space_group": "Fm-3m", "cell": {"a": 6.815}, "sites": [["Mg", "8c", 0.25, 0.25, 0.25], ["Pb", "4a", 0, 0, 0]]}}, "values": {"volume_Å3_per_atom": 26.23, "density_g_per_cm3": 5.4, "formation_energy_eV_per_atom": -0.04, "band_gap_eV": 0.0, "magnetic_order": "none"}, "measured": ["Measured at an unlisted temperature: a = 6.815 Å (Fässler and Kronseder, Zeitschrift für Kristallographie - New Crystal Structures 214, 438, 1999; COD 8101623). The relaxed volume is 0.6% smaller."], "notes_on_the_results": {"notes": ["Relaxed Mg₂Pb: space group Fm-3m, 3 atoms in the primitive cell, 26.23 Å³ per atom, 5.40 g/cm³", "Neighbours: Mg has 4 Pb at 2.95 Å and 6 Mg at 3.40 Å. Pb has 8 Mg at 2.95 Å [cube].", "Formation energy: −0.040 eV per atom, from hcp Mg (space group P6_3/mmc) and fcc Pb (space group Fm-3m).", "Magnetism: no moments survive from a start with parallel spins.", "Band gap (PBE+D3): none, as the valence and conduction bands overlap, by at least 0.10 eV. The density of states at the Fermi level, averaged over about 0.1 eV, is 0.08 per eV per atom."]}, "run_times": {"this_calculation": ["PBE+D3 single point, 3 runs (3 atoms): from 1 s (432 k-points, light settings) to 11 s (5×5×5 k-mesh, spin-polarised) on 4 vCPUs (Intel Xeon), summing to 15 s.", "PBE+D3 relaxation, 2 runs (3 atoms, 3 steps): 6 s (8×8×8 k-mesh) and 8 s (14×14×14 k-mesh) on 4 vCPUs (Intel Xeon).", "PBE+D3 single point with band energies, 3 runs (3 atoms, 8×8×8 k-mesh): from 2 s (bands at 19 k-points) to 8 s (bands at 108 k-points) on 4 vCPUs (Intel Xeon), summing to 17 s.", "s-dftd3, D3 dispersion energies at several volumes (3 atoms): 1 s on 4 vCPUs (AMD EPYC).", "Together these used 3.1 vCPU-minutes."]}}